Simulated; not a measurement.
{"subject": "Diffusion of one Cr adatom on Al(111)", "series": ["Adatoms on Al(111), in which the adatom changes", "Cr adatoms on metals' close-packed faces, in which the substrate's metal changes"], "substrate": "The cell has Al₆₄ and one adatom, in 11.28 × 11.28 Å at 60°, and is 22.4 Å high. It was cut from the fcc crystal (a = 3.990 Å in r²SCAN+rVV10), with close-packed rows along x, and its lowest 32 atoms are held. The clean slab was relaxed in each semilocal method, also from one random shake, which found nothing lower by over 0.02 eV. No other reconstruction was tried, whatever the real face does.", "method": {"r²SCAN+rVV10": "Plane-wave PAW in the DFT code, with a cutoff of 510 eV (the middle of a smooth one), 3 × 3 k-points centred on Γ, Gaussian smearing of 0.15 eV extrapolated to zero, and a dipole correction. Spin is collinear, with a free moment. Each site and saddle is converged to 0.03 eV/Å on DFT's own forces, and each saddle's DFT curvature along its path is negative or nearly zero, unless a doubt says otherwise. Forces had an SCF tolerance of 1e-6 eV an atom, which is looser than the default. Each energy had the default, and the program's search for lower electronic states.", "PBEsol": "Converged in the same way at its own lattice constant (+0.6%), with a cutoff of 420 eV. Its points began at r²SCAN+rVV10's, and it had no search of its own for other sites or paths.", "RPBE": "Converged in the same way at its own lattice constant (+1.9%), with a cutoff of 420 eV. Its points began at r²SCAN+rVV10's, and it had no search of its own for other sites or paths.", "search": "The learned potential PET-OMat-S v1.0.0, corrected to this case's 22 r²SCAN+rVV10 points, proposed the structures. From 6 unlike places it found 2 sites and traced 1 path between sites, and 6 exchanges with one surface atom, of which DFT followed the lowest if it came within about 0.6 eV of the hops. Every energy here is DFT's, but which sites a saddle joins, and the stability of each point in other directions, rest on that corrected potential. An exchange that DFT didn't follow can still end far below the adatom's lowest site.", "left_out": "The energies have no zero-point or thermal part, and no spin–orbit coupling. The cell is neutral, and the surface has no defects but those named."}, "known_errors": ["Against 87 measured barriers on flat faces, mostly of metals, r²SCAN+rVV10's median error is 26% (0.08 eV), more often too high than too low, which misses our mark of 20%. Between cases that share an adatom or a substrate and differ by over 0.1 eV, it has the right order in 169 of 186 pairs, with a mean error of 47% of the mean difference. The measurements have errors too, and those of different laboratories sometimes differ severalfold. On the 67 that all three have, the median errors are 25% in r²SCAN+rVV10, 26% in PBEsol and 19% in RPBE.", "Against 26 measured adsorption energies of metal atoms, nearly all on metals, r²SCAN+rVV10's median error is 26% (0.53 eV; always guessing the measured median gives 15%), and it binds too strongly in 21. That misses our mark of 10%.", "A harder search from other starts, begun on another potential, was made for 24 random cases of this sort. It changed none of 31 barriers by over 0.03 eV, and 2 more had a value in only one of the searches. Rearranged structures are only met by chance, and it met one over 0.1 eV below the usual search's lowest in 1 of those cases. In one its lowest site was 1.6 eV (20%) higher.", "In 15 random cases on flat metals, two more layers with a finer k-mesh and more vacuum changed barriers by a mean of 0.01 eV (2% of their mean size) and at most 0.03 eV, and adsorption energies by a mean of 0.04 eV (1% or less of their mean size) and at most 0.14 eV. In 1 case the larger cell gave no barrier. In one more the two cells' lowest sites were unlike structures, 2.8 eV apart.", "In 11 random cases on flat metals, a wider cell changed barriers by a mean of 0.01 eV (3% of their mean size) and at most 0.07 eV, and adsorption energies by a mean of 0.04 eV (1% of their mean size) and at most 0.11 eV. In one more the two cells' lowest sites were unlike structures, 1.1 eV apart."], "meanings": "An adsorption energy is from the clean slab and the free atom, and is negative where the atom binds. A barrier for hopping is the highest saddle on the lowest route that was found from the adatom's lowest site to a copy of it, less that site's energy. A structure counts as rearranged, and not as a site, if an atom of the slab has left its place, or if the adatom lies over 2 Å below where it would touch the slab from above (by covalent radii).", "energies_eV": {"barrier for hopping, in the easiest direction": {"r²SCAN+rVV10": 0.028, "PBEsol": 0.021, "RPBE": 0.016}, "adsorption energy": {"r²SCAN+rVV10": -2.025, "PBEsol": -2.277, "RPBE": -1.78}}, "agreement_between_methods": ["The barrier for hopping spans 0.012 eV among these 3 methods, or 55% of their mean size.", "The adsorption energy spans 0.497 eV among these 3 methods, or 25% of their mean size.", "They agree on the sign of each energy that more than one of them gives."], "rates_per_second": {"about": "At 25, 100, 250 and 400 °C, for crossing one copy of that saddle from the site that its barrier counts from, by transition-state theory with no tunnelling or recrossing. Every method takes r²SCAN+rVV10's prefactors, which treat the adatom alone, on a held slab, as a quantum harmonic oscillator. The prefactors haven't been checked against measurements, and an error of 0.1 eV in a barrier changes a rate 49-fold at 25 °C and 5.6-fold at 400 °C.", "hopping, in the easiest direction": {"prefactor": "2.2e12, 2.2e12, 2.2e12, 2.2e12 (from vibrations of 2.6, 2.6 and 4.8 THz at the site, and 3.1 and 4.8 THz across the saddle)", "note": "The barrier is under 3 kT from 25 °C in r²SCAN+rVV10, PBEsol and RPBE. The motion is then no longer by separate hops, and the rate is only a scale.", "r²SCAN+rVV10": "7.4e11, 9.2e11, 1.2e12, 1.4e12", "PBEsol": "9.7e11, 1.1e12, 1.4e12, 1.5e12", "RPBE": "1.2e12, 1.3e12, 1.5e12, 1.7e12", "fastest_over_slowest": "1.6, 1.5, 1.3, 1.2"}}, "routes_in_r²SCAN+rVV10": {"barrier for hopping, in the easiest direction": "Routes of this height span the whole plane. On the corrected potential one of them has 2 moves, of 1.6 and 1.6 Å, and advances by (-1.4, 2.4) Å."}, "sites_and_saddles_in_r²SCAN+rVV10": {"lowest site": {"place": "an hcp hollow (above an atom of the second layer)", "nearest_neighbours_A": "3 Al at 2.64", "height_over_the_clean_slab's_outermost_atom_A": 2.03, "most_displaced_atom_of_the_slab": "Al, by 0.06 Å", "adatom's_Hirshfeld_moment_muB": 4.6, "cell's_moment_muB": 4.77, "change_in_the_work_function_eV": -0.33, "atoms_around_the_adatom_A": "Cr 0.00 0.00 0.00; Al 0.00 -1.69 -2.03; Al -1.46 0.85 -2.03; Al 1.46 0.85 -2.03; Al 2.83 -1.63 -1.99; Al -2.83 -1.63 -1.99; Al 0.00 3.27 -1.99"}, "saddle of the hop": {"energy_over_the_lowest_site_eV": 0.028, "place": "0.4 Å from an fcc hollow (above no atom of the second layer)", "nearest_neighbours_A": "2 Al at 2.61, 1 Al at 2.76", "height_over_the_clean_slab's_outermost_atom_A": 2.03, "most_displaced_atom_of_the_slab": "Al, by 0.11 Å", "adatom's_Hirshfeld_moment_muB": 4.58, "cell's_moment_muB": 4.76, "change_in_the_work_function_eV": -0.35, "adatom's_rough_share_of_the_motion_along_the_path": 0.81, "atoms_around_the_adatom_A": "Cr 0.00 0.00 0.00; Al -1.17 -1.07 -2.07; Al 0.34 1.55 -2.07; Al 1.71 -0.99 -1.94; Al -2.46 1.42 -1.94; Al 0.31 -3.45 -2.01; Al 3.15 1.46 -2.01"}, "other site 1": {"energy_over_the_lowest_site_eV": 0.019, "place": "an fcc hollow (above no atom of the second layer)", "nearest_neighbours_A": "3 Al at 2.66", "height_over_the_clean_slab's_outermost_atom_A": 2.06, "most_displaced_atom_of_the_slab": "Al, by 0.06 Å", "adatom's_Hirshfeld_moment_muB": 4.6, "cell's_moment_muB": 4.79, "change_in_the_work_function_eV": -0.36, "atoms_around_the_adatom_A": "Cr 0.00 0.00 0.00; Al 0.00 1.69 -2.06; Al 1.46 -0.85 -2.06; Al -1.46 -0.84 -2.06; Al 2.81 1.63 -2.03; Al 0.00 -3.26 -2.03; Al -2.82 1.63 -2.03"}}, "clean_surface": {"work_function_eV": {"r²SCAN+rVV10": 4.14, "PBEsol": 4.09, "RPBE": 3.94}}, "free_atom": {"moment_muB": {"r²SCAN+rVV10": 6.0, "PBEsol": 6.0, "RPBE": 6.0}}, "run_times": ["r²SCAN+rVV10 relaxation of a bulk metal in the DFT code (1 atoms): 7 s on 8 vCPUs (AMD EPYC).", "r²SCAN+rVV10 relaxation of a clean slab (64 atoms): 74 s on 16 vCPUs (AMD EPYC).", "search for sites and paths on the learned potential PET-OMat-S v1.0.0 (65 atoms): 330 s on 8 vCPUs (AMD EPYC).", "r²SCAN+rVV10 single points that steer the search in the DFT code, 5 runs (65 atoms): 94 to 206 s each on 16 vCPUs (AMD EPYC, Intel Xeon, Intel Xeon 6975P-C).", "search for sites and paths on the learned potential PET-OMat-S v1.0.0, corrected to the DFT points so far, 3 runs (65 atoms): 72 to 260 s each on 8 vCPUs (AMD EPYC, Intel Xeon).", "r²SCAN+rVV10 points that settle a minimum, and its search for lower states, in the DFT code, 3 runs (65 atoms): 147 to 228 s each on 16 vCPUs (AMD EPYC, Intel Xeon).", "r²SCAN+rVV10 points that settle a saddle, and its search for lower states, in the DFT code, 2 runs (65 atoms): 502 to 728 s each on 16 vCPUs (Intel Xeon).", "r²SCAN+rVV10 single point of a clean slab, with the search for lower states, in the DFT code (64 atoms): 131 s on 16 vCPUs (AMD EPYC).", "r²SCAN+rVV10 states of a free atom in the DFT code (1 atoms): 31 s on 8 vCPUs (AMD EPYC).", "r²SCAN+rVV10 single points for the adatom's vibrations in the DFT code, 2 runs (65 atoms): 234 to 281 s each on 16 vCPUs (AMD EPYC, Intel Xeon).", "PBEsol relaxation of a bulk metal in the DFT code (1 atoms): 5 s on 8 vCPUs (AMD EPYC).", "PBEsol relaxation of a clean slab, 2 runs (64 atoms): 7 to 40 s each on 16 vCPUs (AMD EPYC).", "PBEsol single point of a clean slab, with the search for lower states, in the DFT code (64 atoms): 60 s on 16 vCPUs (AMD EPYC).", "PBEsol states of a free atom in the DFT code (1 atoms): 10 s on 8 vCPUs (AMD EPYC).", "PBEsol points that settle a minimum, and its search for lower states, in the DFT code, 2 runs (65 atoms): 103 to 117 s each on 16 vCPUs (Intel Xeon).", "PBEsol points that settle a saddle, and its search for lower states, in the DFT code (65 atoms): 199 s on 16 vCPUs (Intel Xeon).", "RPBE relaxation of a bulk metal in the DFT code (1 atoms): 6 s on 8 vCPUs (AMD EPYC).", "RPBE relaxation of a clean slab, 2 runs (64 atoms): 7 to 44 s each on 16 vCPUs (AMD EPYC).", "RPBE single point of a clean slab, with the search for lower states, in the DFT code (64 atoms): 57 s on 16 vCPUs (AMD EPYC).", "RPBE states of a free atom in the DFT code (1 atoms): 10 s on 8 vCPUs (AMD EPYC).", "RPBE points that settle a minimum, and its search for lower states, in the DFT code, 2 runs (65 atoms): 76 to 145 s each on 16 vCPUs (AMD EPYC, Intel Xeon).", "RPBE points that settle a saddle, and its search for lower states, in the DFT code (65 atoms): 82 s on 16 vCPUs (AMD EPYC)."]}